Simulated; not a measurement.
{"formula": "Co5PdS8", "space_group": "F-43m", "property": "magnetic moments under pressure", "method": {"name": "r²SCAN, from cells of slightly less and more volume with the shape and atoms relaxed, at 0 K", "program": "dft", "known_error": "In our tests of r²SCAN on three strongly magnetic metals, the net moment's fall with pressure was within 12% of the measured one in two of them, but three times too small in YFe₂, and in 29 crystals whose d ln m/d ln V was 1 or more, another meta-GGA found no magnetic order in half, and typically differed by a factor of two in the rest."}, "notes": ["The remaining notes are on the crystal's structure and ground state.", "Without a U, r²SCAN can turn an insulating sulfide or selenide with moments into a metal, as r²SCAN did GaV₄S₈ in our tests, though most such metals had no gap in HSE06 either.", "r²SCAN can give a metal moments that are too large, or that the real one lacks, and can choose the wrong order."], "values": {"log_moment_slope_with_log_volume": 2.81, "hydrostatic_bulk_modulus_GPa": 115}, "structure": {"cell": {"a": 9.485}, "sites": [["Co", "4a", 0, 0, 0], ["Co", "16e", 0.6246, 0.6246, 0.6246], ["Pd", "4c", 0.25, 0.25, 0.25], ["S", "16e", 0.3906, 0.3906, 0.3906], ["S", "16e", 0.8641, 0.8641, 0.8641]], "relaxed_in": "r²SCAN", "starting_structure": "a calculated one from the Alexandria database"}, "ground_state": {"method": "r²SCAN", "program": "dft", "energy_above_hull_meV_per_atom": 27, "magnetic_order": "ferromagnetic"}, "notes_on_the_results": {"notes": ["With 2% less and more volume (steps of 0.02 in ln V), and the shape and atoms relaxed, in the same magnetic order, the pressure changes by +2.39 and −2.20 GPa, which is a bulk modulus of 115 GPa.", "The integral of the spin density's size, which is 0.22 μB per atom, changes by −5.92% when squeezed and by +5.34% when stretched, so d ln m/d ln V is 2.81. The net moment changes by +0.028 and −0.026 μB per formula unit."]}, "run_times": {"this_property": ["r²SCAN relaxation in a fixed cell, 3 runs (14 atoms, 432 k-points, spin-polarised, 3 steps): 19 to 23 s each on 16 vCPUs (AMD EPYC), summing to 62 s."]}}